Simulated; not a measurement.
{"formula": "ZnSb2O4", "space_group": "P4_2/mbc", "property": "elastic stiffness", "method": {"name": "r²SCAN, from the stresses under strains of about 1% with the atoms relaxed, at 0 K", "program": "dft", "known_error": "In our tests of r²SCAN on semiconductors and insulators without moments, the bulk modulus was typically 6% from the measured one (167 crystals), and the shear modulus 4%, mostly too high (57)."}, "notes": ["The constants are the independent ones, in Voigt's notation, with x along a and y in the plane of a and b.", "The first three moduli are a polycrystal's, as Hill's means of Reuss's and Voigt's bounds, and they give the sound speeds and the Debye temperature. The hydrostatic bulk modulus is a single crystal's, in the limit of zero pressure. The minimum conductivity is Cahill's estimate of what vibrations alone would carry in the same solid fully disordered, at high temperature, and isn't the crystal's.", "An elastically stable crystal can still have unstable vibrations.", "The values leave out spin–orbit coupling.", "The remaining notes are on the crystal's structure and ground state.", "The gap in r²SCAN is typically 20 to 30% too narrow, by our tests."], "caution": "Some of these results are doubtful; see the notes after them.", "structure": {"cell": {"a": 8.559, "c": 5.949}, "sites": [["Zn", "4d", 0, 0.5, 0.25], ["Sb", "8h", 0.1633, 0.1782, 0], ["O", "8g", 0.1806, 0.6806, 0.25], ["O", "8h", 0.138, 0.4043, 0]], "relaxed_in": "r²SCAN", "starting_structure": "a measured one from the Crystallography Open Database"}, "values": {"bulk_modulus_GPa": 53.7, "shear_modulus_GPa": 18.3, "young_modulus_GPa": 49.2, "poisson_ratio": 0.35, "elastically_stable": true, "elastic_constants_GPa": {"C11": 60.3, "C12": 50.5, "C13": 35.9, "C33": 132, "C44": 19.6, "C66": 31.2}, "density_g_per_cm3": 5.68, "hydrostatic_bulk_modulus_GPa": 52.1, "bulk_modulus_bounds_GPa": [52.1, 55.3], "shear_modulus_bounds_GPa": [13.7, 22.8], "universal_anisotropy_index": 3.4, "bulk_over_shear_modulus": 2.94, "young_moduli_along_x_y_z_GPa": [17.7, 17.7, 109], "linear_compressibilities_along_x_y_z_per_TPa": [7.98, 7.98, 3.23], "longitudinal_sound_speed_km_per_s": 3.71, "transverse_sound_speed_km_per_s": 1.79, "mean_sound_speed_km_per_s": 2.01, "debye_temperature_K": 240, "minimum_lattice_thermal_conductivity_W_per_m_K": 0.65}, "ground_state": {"method": "r²SCAN", "program": "dft", "energy_above_hull_meV_per_atom": 0, "magnetic_order": "none"}, "notes_on_the_results": {"notes": ["The crystal is so anisotropic that its polycrystal's shear modulus, and what follows from that, is only a rough guide.", "The remaining notes are on the crystal's structure and ground state.", "Learned potentials relaxed some other structures of this formula and put them higher, and DFT didn't calculate them, so one may still be lower."]}, "run_times": {"this_property": ["r²SCAN relaxation in a fixed cell for the elastic constants, 5 runs (28 atoms, 54 k-points): from 16 s (4 steps) to 36 s (6 steps) on 16 vCPUs (AMD EPYC), summing to 2.2 min."]}}